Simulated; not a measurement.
{"formula": "AgMg(CO3)2", "space_group": "P-1", "property": "lattice thermal conductivity", "of": {"temperature_K": 300}, "method": {"name": "the phonons' Boltzmann equation with three-phonon, four-phonon and isotope scattering but none by spins, and wave-like tunnelling between branches, on forces from r²SCAN", "program": "The DFT code, phono3py 4.13 and FourPhonon 1.3, with our own scripts for the force constants", "known_error": "In our test of r²SCAN near 300 K on 44 crystals that are bonded in three dimensions, it lay typically 13% above single crystals' measured values and 50% above polycrystals', and one in ten was off by a factor of 2. None of those was a metal or a magnet, or held hydrogen."}, "notes": ["The crystal is taken as perfectly ordered, and any mixing of its elements on one kind of site, as in a solid solution, would usually lower the conductivity, and greatly if their masses differ widely.", "The conductivity is a mean over directions, for the perfect lattice as it is at 0 K, whether or not that survives to this temperature.", "The force constants were fitted to the forces in 70 randomly displaced supercells, with Born charges found by perturbation theory with PBEsol+U, on the crystal as relaxed in that, with a U of 5 eV on Ag.", "The forces are those of the antiferromagnetic state that was calculated, at 0 K. Heat that the spins carry is left out, and so is their scattering of phonons. That scattering would lower the lattice's part, above all where the spins are disordered. In our test at 300 K, MnF₂, MnO and MnTe, and NiO and Fe₂O₃ with a U, came out at 0.7 to 1.4 times their measured conductivities, but Cr₂O₃ at 3.4 times.", "The strongest bonds set the cubic forces' share, which says little of a loosely held atom.", "The carriers' medians are weighted by the heat that each mode carries, and that of the free path needn't be the product of the other two. These medians follow whichever modes still carry the heat, so more scattering can raise them.", "The carriers' speed along a direction is only its part that way, and the figures that name no direction are of the mean.", "Branches are counted from the lowest at each wavevector.", "The phonons' mesh has 1,089 wavevectors, and a listed mode's share of the heat is that of all its equivalent wavevectors together. The modes nearest Γ also stand for the longer waves that the mesh misses, so their shares, and those of the lowest frequencies, depend on the mesh.", "Tunnelling between branches is in the conductivity, and is left out of the shares of the heat and of the medians.", "An element's sites are numbered in the order in which the structure lists them.", "The heat capacity and the diffusivity too are the vibrations' alone.", "Wavevectors q are in the reciprocal axes of the conventional cell.", "The remaining notes are on the crystal's structure and ground state.", "r²SCAN can choose the wrong magnetic order, or give one to a crystal that really has none."], "caution": "The crystal's structure or ground state is in some doubt; see the notes after the results.", "structure": {"cell": {"a": 4.727, "b": 4.796, "c": 5.708, "alpha": 88.63, "beta": 67.77, "gamma": 61.79}, "sites": [["Ag", "1a", 0, 0, 0], ["Mg", "1g", 0, 0.5, 0.5], ["C", "2i", 0.4693, 0.7799, 0.2659], ["O", "2i", 0.2317, 0.0572, 0.2528], ["O", "2i", 0.2439, 0.2466, 0.7366], ["O", "2i", 0.427, 0.5388, 0.2792]], "relaxed_in": "r²SCAN", "starting_structure": "a calculated one from the Alexandria database"}, "values": {"conductivity_W_per_m_K": 6.5, "conductivity_by_axis_W_per_m_K": {"a": 8.6, "b": 6.4, "c": 6.2}, "principal_conductivities_W_per_m_K": [4.1, 6.8, 8.7], "isotopically_pure_conductivity_W_per_m_K": 6.6, "conductivity_in_100_nm_grains_W_per_m_K": 4.8, "conductivity_by_axis_within_one_100_nm_grain_W_per_m_K": {"a": 6.4, "b": 4.8, "c": 4.5}, "frequency_below_which_heat_is_carried_in_100_nm_grains_cm-1": {"50%": 97, "90%": 237}, "percent_of_heat_by_the_lowest_three_branches_in_100_nm_grains": 66, "lattice_thermal_diffusivity_mm2_per_s": 2.6, "isochoric_heat_capacity_MJ_per_m3_K": 2.5, "heat_carriers": {"median_free_path_nm": 23, "median_speed_km_per_s": 2.9, "median_lifetime_ps": 6.6, "percent_of_heat_capacity_that_carries_half_the_heat": 1.6}, "heat_carriers_along_the_best_direction": {"median_speed_km_per_s": 2.3, "median_lifetime_ps": 6.3, "percent_of_heat_capacity_that_carries_half_the_heat": 1.0}, "heat_carriers_along_the_worst_direction": {"median_speed_km_per_s": 1.8, "median_lifetime_ps": 7.5, "percent_of_heat_capacity_that_carries_half_the_heat": 0.82}, "frequency_below_which_heat_is_carried_cm-1": {"50%": 79, "90%": 211}, "percent_of_heat_by_frequency_cm-1": {"0 to 50": 24, "50 to 100": 39, "100 to 150": 16, "150 to 200": 9, "200 to 250": 5, "250 to 300": 3, "over 300": 3}, "percent_of_heat_by_branch": {"1": 21, "2": 28, "3": 26, "4": 5, "5": 4, "6": 3, "7 to 30": 14}, "modes_that_carry_the_most_heat": [{"branch": 3, "at": "q = (0, 0, 1/9)", "equivalent_wavevectors": 2, "frequency_cm-1": 37, "speed_km_per_s": 5.1, "lifetime_ps": 53, "percent_of_heat": 2.9}, {"branch": 3, "at": "q = (1/11, 0, 0)", "equivalent_wavevectors": 2, "frequency_cm-1": 52, "speed_km_per_s": 6.9, "lifetime_ps": 24, "percent_of_heat": 2.3}, {"branch": 3, "at": "q = (1/11, 1/11, 1/9)", "equivalent_wavevectors": 2, "frequency_cm-1": 58, "speed_km_per_s": 7.0, "lifetime_ps": 18, "percent_of_heat": 1.8}, {"branch": 2, "at": "q = (1/11, 0, 1/9)", "equivalent_wavevectors": 2, "frequency_cm-1": 30, "speed_km_per_s": 3.8, "lifetime_ps": 51, "percent_of_heat": 1.6}, {"branch": 3, "at": "q = (1/11, 1/11, 0)", "equivalent_wavevectors": 2, "frequency_cm-1": 59, "speed_km_per_s": 7.5, "lifetime_ps": 12, "percent_of_heat": 1.5}, {"branch": 2, "at": "q = (1/11, 1/11, 0)", "equivalent_wavevectors": 2, "frequency_cm-1": 27, "speed_km_per_s": 3.9, "lifetime_ps": 44, "percent_of_heat": 1.4}, {"branch": 2, "at": "q = (0, 1/11, 0)", "equivalent_wavevectors": 2, "frequency_cm-1": 27, "speed_km_per_s": 3.9, "lifetime_ps": 43, "percent_of_heat": 1.4}, {"branch": 3, "at": "q = (1/11, 0, 1/9)", "equivalent_wavevectors": 2, "frequency_cm-1": 60, "speed_km_per_s": 7.1, "lifetime_ps": 11, "percent_of_heat": 1.2}], "heat_capacity_weighted_anharmonic_linewidth_percent_of_frequency": 1.6, "cubic_forces_at_classical_thermal_displacements_percent_of_harmonic": 14, "four_phonon_percent_of_heat_carrying_phonons_scattering": 11, "tunnelling_percent_of_conductivity": 4}, "ground_state": {"method": "r²SCAN", "program": "dft", "energy_above_hull_meV_per_atom": 7, "magnetic_order": "antiferromagnetic"}, "notes_on_the_results": {"notes": ["The direction of the lowest principal value lies 36° from the normal to a and b.", "The conductivity would be 13% higher without four-phonon scattering, and unchanged in the relaxation-time approximation.", "Our own correction for the longest sound waves, which phono3py's mesh samples poorly, gives 11% of the conductivity.", "The grains' walls are taken to scatter every phonon. The conductivity in grains includes 0.25 W/(m K) of tunnelling, which was calculated again with the walls' scattering added to the modes' widths. The values by axis within one grain include tunnelling.", "Tunnelling isn't calculated again for the mean values without four-phonon scattering and with one isotope of each element, but is held at 0.24 W/(m K).", "By the fitted force constants, the lowest optical mode at Γ is 125 cm⁻¹, with 52% of its kinetic energy on Ag and 37% on O (17% on O2 and 15% on O3); and the lowest mode of the waves that double the cell, at q = (1/2, 1/2, 1/2), is 86 cm⁻¹, with 94% of its kinetic energy on Ag. A mode can be low because its atoms are heavy, so these shares needn't show which atom is held most loosely.", "A separate calculation of its harmonic spectrum, by frozen waves, found no imaginary mode at its own wavevectors.", "The remaining notes are on the crystal's structure and ground state.", "The crystal's relaxation began in space group R-3 with 10 atoms in the primitive cell, and didn't keep that symmetry.", "Without a U, the gap in r²SCAN of a compound with moments on an open d shell can be several times too narrow."]}, "run_times": {"this_property": ["Drawing of randomly displaced supercells: 2 s on 4 vCPUs (AMD EPYC).", "r²SCAN single point, 74 runs (spin-polarised): from 11 s (60 atoms, 2×2×2 k-mesh) to 61 s (100 atoms, 18 k-points) on 16 vCPUs (AMD EPYC), summing to 33 min.", "PBEsol+U single point, 4 runs (20 atoms, spin-polarised): from 8 s (24 k-points, light settings) to 15 s (48 k-points) on 4 vCPUs (AMD EPYC), summing to 45 s.", "PBEsol+U single point, 2 runs (20 atoms, 192 k-points, spin-polarised): 14 to 18 s each on 16 vCPUs (AMD EPYC).", "PBEsol+U search for the lowest filling of the orbitals, 2 runs (20 atoms, 18 k-points, spin-polarised, light settings): 10 to 13 s each on 4 vCPUs (AMD EPYC).", "PBEsol+U relaxation (20 atoms, 90 k-points, spin-polarised, 7 steps): 21 s on 16 vCPUs (AMD EPYC).", "PBEsol+U single point with band energies, 2 runs (20 atoms, 192 k-points, spin-polarised): 19 s (bands at 52 k-points) and 26 s (bands at 293 k-points) on 16 vCPUs (AMD EPYC).", "PBEsol+U DFPT permittivity and Born charges with their ground state (20 atoms, 192 k-points, further k-points of its own for the field's response, spin-polarised): 82 s on 16 vCPUs (AMD EPYC).", "phono3py and FourPhonon, phonon Boltzmann transport with three-phonon scattering and randomly sampled four-phonon processes, after a fit of force constants to given forces (10 atoms, 1,089 three-phonon q-points): 11 min on 16 vCPUs (AMD EPYC).", "Together these used 13 vCPU-hours."]}}